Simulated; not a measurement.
{"formula": "K2Li3IrO6", "space_group": "C2/m", "property": "effective masses", "method": {"name": "r²SCAN without spin–orbit coupling or phonons, as the bare bands' conductivity masses, averaged over each edge's carriers at 300 K", "program": "The DFT code and BoltzTraP2 26.3.1", "known_error": "Our tests don't cover masses that fail their checks, or that are from a gap under 0.1 eV."}, "notes": ["Values are capped at 50 mₑ. A heavier mass is only rough, and the interpolation's noise can make it far too light.", "The remaining notes are on the crystal's structure and ground state.", "The magnetic orders were compared without spin–orbit coupling, which is strong on Ir, and can change which is lowest.", "r²SCAN can choose the wrong magnetic order, or give one to a crystal that really has none."], "caution": "Some of these results are doubtful; see the notes after them.", "structure": {"cell": {"a": 5.716, "b": 11.657, "c": 5.025, "beta": 111.76}, "sites": [["K", "4g", 0, 0.1815, 0], ["Li", "2c", 0, 0, 0.5], ["Li", "4h", 0, 0.398, 0.5], ["Ir", "2b", 0, 0.5, 0], ["O", "4i", 0.2842, 0, 0.2157], ["O", "8j", 0.1979, 0.3857, 0.2575]], "relaxed_in": "r²SCAN", "starting_structure": "a calculated one from the Alexandria database"}, "values": {"electron_mass_mₑ": null, "hole_mass_mₑ": null}, "ground_state": {"method": "r²SCAN", "program": "dft", "energy_above_hull_meV_per_atom": 83, "magnetic_order": "antiferromagnetic", "kind_of_order_is_decided_in_this_method": false}, "notes_on_the_results": {"notes": ["Carrier masses, by BoltzTraP2 on the DFT code's bands in r²SCAN without spin–orbit coupling, whose gap is 0.08 eV. They are averaged over the carriers in all of a band edge's valleys at 300 K, with one relaxation time, and over magnetic domains. The figures in these notes are only a guide, and aren't given as values.", "Electrons: 1.67 mₑ along c, 55 along b and 140 normal to the bc plane, with a harmonic mean of 4.80. Their density-of-states mass, with all bands and valleys, is 9.32 mₑ. At the edge's own wavevector, the next band of its spin lies 0.48 eV higher. Among the states within 0.1 eV of the edge, that vertical distance falls to about 0.44 eV.", "Holes: 4.82 mₑ at 2° from c, 28.2 along b and 57 at 2° from the normal to the bc plane, with a harmonic mean of 11.5. Their density-of-states mass, with all bands and valleys, is 11.7 mₑ. At the edge's own wavevector, the next band of its spin lies 0.17 eV lower. Among the states within 0.1 eV of the edge, that vertical distance falls to zero.", "The magnetic cell is twice as large as the crystal's primitive cell. That folds the bands, so the next band can be the same one, brought from another wavevector.", "With a gap under 0.1 eV the masses are unsure, since a slight error in the levels could close it, or change a light mass greatly.", "The remaining notes are on the crystal's structure and ground state.", "The magnetic order is undecided, since the lowest states are too close to rank with confidence.", "Without a U, the gap in r²SCAN of a compound with moments on an open d shell can be several times too narrow."]}, "run_times": {"this_property": ["r²SCAN single point with band energies, 6 runs (24 atoms, 320 k-points, spin-polarised): from 67 s (bands at 291 k-points) to 2.5 min (bands at 320 k-points) on 16 vCPUs (Intel Xeon), summing to 10 min.", "BoltzTraP2, band interpolation and Boltzmann transport (24 atoms, 8 bands, 435 irreducible k-points): 8 s on 4 vCPUs (Intel Xeon).", "Together these used 2.8 vCPU-hours."]}}